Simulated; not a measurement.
{"formula": "Be2SeS", "space_group": "I-42d", "property": "point defect", "of": {"defect": "S vacancy"}, "method": {"name": "DD-RSH-CAM supercell at one k-point, with the atoms held where r²SCAN left them after a search in PBEsol, and corrected for its size", "program": "VASP 6.6.1, with our DFT code for the band gap and the permittivities, and pydefect 0.10.1 for the correction", "known_error": "Seven anion vacancies' levels were 0.2 eV from measured ones on average."}, "notes": ["Charges from +2 to 0 were calculated, in a supercell of 64 atoms whose images lie 10.0 Å apart. There, at one mean-value k-point, away from Γ, VASP relaxed seven defect structures with PBEsol, and then, with r²SCAN, the best at each charge that the defect held. A relaxation stops, often at its first step in the second functional, once it is predicted to gain under 4 meV more in the first or 8 meV in the second, and that gain is counted. One that runs out of steps may have up to 50 meV left. The size correction (after Kumagai and Oba) uses a static permittivity of 7.3.", "The remaining notes are on the crystal's structure and ground state.", "The gap in r²SCAN is typically 20 to 30% too narrow, by our tests."], "caution": "Some of these results are doubtful; see the notes after them.", "values": {"host_band_gap_eV": 4.21, "stable_charges": [2, 1, 0], "further_charges_may_be_stable": true, "transition_levels": [{"charges": "+2/+1", "above_valence_band_eV": 2.32, "below_conduction_band_eV": 1.9}, {"charges": "+1/0", "above_valence_band_eV": 2.38, "below_conduction_band_eV": 1.84}]}, "structure": {"cell": {"a": 5.015, "c": 10.022}, "sites": [["Be", "8d", 0.268, 0.25, 0.125], ["Se", "4a", 0, 0, 0], ["S", "4b", 0, 0, 0.5]], "relaxed_in": "r²SCAN", "starting_structure": "a calculated one from the Alexandria database"}, "ground_state": {"method": "r²SCAN", "program": "our DFT code", "energy_above_hull_meV_per_atom": 10, "magnetic_order": "none"}, "notes_on_the_results": {"notes": ["VASP then ran DD-RSH-CAM on three of the defect's structures and on the perfect cell, with the atoms held. Those are the states that were stable in r²SCAN or might become so, and the hybrid hasn't tested any other charge. The valence-band top is the perfect cell's highest level, moved by r²SCAN's step from its k-point to the true top, and the gap of 4.2 eV is DD-RSH-CAM's by our DFT code. DD-RSH-CAM's share of exact exchange falls from 100% at short range to 19% at long range, which is the inverse of the crystal's electronic permittivity, and is half way between at 0.4 Å.", "As the Fermi level rises through the gap, the defect's charge goes from +2 to +1, then 0. (+2/+1) lies 2.32 eV above the valence-band top and 1.90 eV below the conduction-band bottom. (+1/0) lies 2.38 eV above the valence-band top and 1.84 eV below the conduction-band bottom. No negative state was found to be stable in the gap.", "Counting from the valence-band top, the study from r²SCAN's energies, in HSE06's gap of 3.7 eV, has (+2/+1) at 1.90 eV; (+1/0) at 1.96 eV. That puts (+2/+1) 1.80 eV and (+1/0) 1.74 eV below HSE06's conduction-band bottom.", "At a charge of +2, its 4 nearest Be (at first 2.12 Å away) move about 0.55 Å outwards. At a charge of +1, with one unpaired electron and 70% of the atoms' spin on four Be, its 4 nearest Be (at first 2.12 Å away) move about 0.25 Å outwards. At a charge of 0, its 4 nearest Be (at first 2.12 Å away) move about 0.15 Å inwards.", "No run was made at a negative charge, since the search stops where PBEsol shows no level of the defect's own for more electrons, so such a state isn't ruled out.", "The charge +1 is stable by only 0.03 eV, which is within this method's error, so it may not be stable at all."]}, "run_times": {"this_property": ["Our DFT code, r²SCAN DFPT permittivity and Born charges with their ground state (8 atoms, 75 k-points, further k-points of its own for the field's response): 14 s on 4 vCPUs (AMD EPYC).", "Our DFT code, RPA@r²SCAN dielectric matrix at one q-point with its ground state (8 atoms, 9 k-points, 1,131 empty bands, 150 eV screening cutoff): 23 s on 16 vCPUs (Intel Xeon).", "Our DFT code, DD-RSH-CAM single point (8 atoms, 75 k-points): 16 s on 16 vCPUs (Intel Xeon).", "Our DFT code, DD-RSH-CAM's screened stand-in single point with band energies (8 atoms, 75 k-points, bands at 1 k-point): 25 s on 16 vCPUs (Intel Xeon).", "Our DFT code, r²SCAN single point (8 atoms, 75 k-points): 5 s on 4 vCPUs (Intel Xeon).", "Our DFT code, HSE06 single point with band energies (8 atoms, 75 k-points, bands at 1 k-point): 10 s on 16 vCPUs (AMD EPYC).", "Our DFT code, r²SCAN single point with band energies (8 atoms, 147 k-points, bands at 4 k-points): 6 s on 4 vCPUs (Intel Xeon).", "Our DFT code, r²SCAN DFPT Γ-point phonons, permittivity and Born charges with their ground state (8 atoms, 75 k-points, further k-points of its own for the field's response): 25 s on 4 vCPUs (AMD EPYC).", "pydefect, finite-size charge corrections, 8 runs: 2 to 3 s each on 4 vCPUs, summing to 18 s.", "Its runs, timed or not, include those on the perfect crystal, and the semilocal search for the defect's structures."]}}